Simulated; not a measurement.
{"formula": "NiP2TeO8", "space_group": "P-1", "property": "refractive index and optical absorption", "method": {"name": "r²SCAN+U by independent particles, moved to HSE06's gap, without excitons, local fields, phonons or spin–orbit coupling", "program": "dft", "known_error": "We have no test on magnets, and in our tests on 54 other crystals with direct gaps over 1.2 eV, it missed the refractive index measured below the gap by 3% on average."}, "notes": ["In a magnet one shift for all transitions is crude, and those within an ion's own shell, which colour many such crystals, are missing. If p, d or f levels of Te form a band edge, spin–orbit coupling mixes them, which can brighten a weak or forbidden transition, though not one that parity forbids, and can shrink the spread between polarisations.", "The onsets share the error of HSE06's gap. In our tests on 44 magnetic insulators of 3d metals, HSE06 missed the measured gap, mostly an edge of absorption, by 0.7 eV on average, and was usually too wide.", "Coordinates of k are in the reciprocal axes of the conventional cell.", "The remaining notes are on the crystal's structure and ground state.", "In our tests on oxides of divalent Mn or Ni, the gap in r²SCAN with a U was mostly too narrow, by up to 1.8 eV.", "r²SCAN+U can choose the wrong magnetic order, or give one to a crystal that really has none."], "caution": "The crystal's structure or ground state is in some doubt; see the notes after the results.", "values": {"refractive_index_at_long_wavelengths": 1.78, "electronic_permittivity": 3.15, "refractive_index_at_589_nm": 1.8, "refractive_index_at_589_nm_by_polarisation": {"at 37° from b": 1.74, "at 53° from b": 1.82, "at 36° from c": 1.85}, "birefringence_at_long_wavelengths": 0.105, "birefringence_at_589_nm": 0.115, "abbe_number": 38, "onset_of_direct_absorption_at_1_per_μm_eV": 5.01, "onset_above_band_gap_eV": 0.19, "onset_of_direct_absorption_at_10_per_μm_eV": 5.66, "direct_absorption_at_589_nm_per_μm": 0, "efficiency_of_an_ideal_solar_cell_0.5_μm_thick_by_direct_absorption_percent": 0.0}, "structure": {"cell": {"a": 4.858, "b": 6.917, "c": 9.61, "alpha": 88.36, "beta": 84.18, "gamma": 87.67}, "sites": [["Ni", "2i", 0.0946, 0.1938, 0.2727], ["P", "2i", 0.1276, 0.7611, 0.4025], ["P", "2i", 0.3448, 0.7249, 0.9099], ["Te", "2i", 0.4041, 0.2754, 0.8026], ["O", "2i", 0.1425, 0.7654, 0.5569], ["O", "2i", 0.168, 0.2754, 0.6305], ["O", "2i", 0.185, 0.8904, 0.8455], ["O", "2i", 0.2612, 0.9359, 0.3193], ["O", "2i", 0.246, 0.5386, 0.8391], ["O", "2i", 0.2685, 0.6991, 0.0704], ["O", "2i", 0.3332, 0.5948, 0.3348], ["O", "2i", 0.3436, 0.2594, 0.1106]], "relaxed_in": "r²SCAN+U (U = 2.4 eV on Ni)", "starting_structure": "a calculated one from the Alexandria database"}, "ground_state": {"method": "r²SCAN+U", "program": "dft", "energy_above_hull_meV_per_atom": 57, "magnetic_order": "antiferromagnetic", "kind_of_order_is_decided_in_this_method": false}, "notes_on_the_results": {"notes": ["Every transition is moved up by 1.13 eV, which makes the least direct gap 4.92 eV, as in HSE06. The band gap in HSE06 is 4.82 eV, and without phonons nothing is absorbed between the two.", "The transition across r²SCAN+U's least direct gap, at the zone-boundary point k = (0.5, 0.5, 0.5), is forbidden or nearly so: its Kane energy 2|p|²/m is under 0.01 eV. The first transition at that point whose mean Kane energy is 1 eV or more lies 0.78 eV higher.", "Some polarisation reaches 1 per μm at 4.97 eV, and at 5.30 eV all of them do, a spread of 0.33 eV. The first polarisation lies at 43° from b and the last at 35° from c, 74° apart.", "Up to 12 eV, the mean ε₂, smoothed, has a peak of 3.5 at 7.3 eV.", "The remaining notes are on the crystal's structure and ground state.", "The magnetic order is undecided, since the lowest states are too close to rank with confidence."]}, "run_times": {"this_property": ["HSE06 single point with band energies (24 atoms, 18 k-points, bands at 7 k-points, spin-polarised): 2.0 min on 16 vCPUs (AMD EPYC).", "r²SCAN+U single point with independent-particle optics, 2 runs (24 atoms, 120 k-points, spin-polarised): 3.2 min (1 k-point for the optics, 51 empty bands) and 37 min (80 empty bands) on 16 vCPUs (AMD EPYC).", "Together these used 11 vCPU-hours."]}}